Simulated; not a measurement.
{"formula": "MgPd14Al", "space_group": "P4/mmm", "property": "relaxed structure and formation energy", "method": {"name": "r²SCAN", "program": "dft", "known_error": "On alloys and other crystals with few anions or none in our tests, it missed measured formation enthalpies by 0.05 eV per atom and volumes by 1.5% on average. Its competing phases and elements may have used any of our builds. Put on one zero, their energies agreed within 0.13 meV per atom in nine of ten, but about one magnetic run in fifty ended in another state."}, "notes": ["A learned potential took the relaxation's first steps, and DFT finished it. No distortion of lower symmetry was looked for, except any that an order of spins or orbitals brings, so the crystal may be unstable against one.", "The hull is built from a list of measured and predicted phases of these elements, in the same method. Most of those were relaxed by a learned potential and then loosely by DFT, which in a few left the potential's cell as it was.", "In our tests the cohesive energies of 22 transition metals missed by 0.4 eV per atom on average, and a compound carries its elements' errors in proportion.", "The states at the Fermi level are averaged over about 0.1 eV.", "A label such as Pd1 counts that element's sites, in the structure's order.", "The formation energy is relative to hcp Mg, fcc Pd (ferromagnetic in r²SCAN, unlike the real metal; the moments lower that metal by about 10 meV per Pd atom) and fcc Al.", "Our list of phases has no other structure of this formula, so none was compared."], "values": {"formation_energy_eV_per_atom": -0.289, "energy_above_hull_meV_per_atom": 16, "cohesive_energy_eV_per_atom": 4.21, "band_gap_eV": 0.0, "states_at_fermi_level_per_eV_per_atom": 1.11, "unenhanced_sommerfeld_coefficient_mJ_per_K2_per_mol_of_atoms": 2.63, "density_g_per_cm3": 10.77, "volume_Å3_per_atom": 14.85, "magnetic_order": "none", "dimensions_of_bonding": 3, "is_polar": false, "nearest_neighbours_Å": {"Pd–Al": 2.72, "Pd–Pd": 2.73, "Mg–Pd": 2.74}, "neighbours": {"Mg": "12 Pd (8 at 2.74 and 4 at 2.76 Å) [cuboctahedron]", "Pd1, Pd2 and Pd3": "12 Pd at 2.76 to 2.80 Å [cuboctahedron]", "Pd4": "8 Pd at 2.73 Å, 2 Mg at 2.76 Å and 2 Al at 2.76 Å [cuboctahedron]", "Pd5": "1 Al at 2.72 Å, 10 Pd at 2.73 to 2.80 Å and 1 Mg at 2.74 Å [cuboctahedron]", "Al": "12 Pd (8 at 2.72 and 4 at 2.76 Å) [cuboctahedron]"}, "shortest_distances_of_other_pairs_Å": {"Mg–Al": 3.91}, "lowest_mixture_of_other_formulas": [{"formula": "MgPd7", "space_group": "Fm-3m", "share_of_atoms": 0.5, "formation_energy_eV_per_atom": -0.263, "structure_is_by_analogy": true}, {"formula": "Pd5Al", "space_group": "Pnma", "share_of_atoms": 0.375, "formation_energy_eV_per_atom": -0.463, "structure_is_from": "the Materials Project"}, {"formula": "Pd", "share_of_atoms": 0.125}], "energy_above_that_mixture_meV_per_atom": 16}, "structure": {"cell": {"a": 5.529, "c": 7.772}, "sites": [["Mg", "1a", 0, 0, 0], ["Pd", "1b", 0, 0, 0.5], ["Pd", "1d", 0.5, 0.5, 0.5], ["Pd", "2e", 0, 0.5, 0.5], ["Pd", "2f", 0, 0.5, 0], ["Pd", "8r", 0.2523, 0.2523, 0.2448], ["Al", "1c", 0.5, 0.5, 0]], "relaxed_in": "r²SCAN", "before_relaxation": {"source": "a calculated one from the Alexandria database", "space_group": "P4/mmm", "cell": {"a": 5.607, "c": 7.787}, "sites": [["Mg", "1a", 0, 0, 0], ["Pd", "1b", 0, 0, 0.5], ["Pd", "1d", 0.5, 0.5, 0.5], ["Pd", "2e", 0, 0.5, 0.5], ["Pd", "2f", 0, 0.5, 0], ["Pd", "8r", 0.2526, 0.2526, 0.2445], ["Al", "1c", 0.5, 0.5, 0]]}}, "notes_on_the_results": {"notes": ["No lower state came from starting with parallel or opposed spins. The first, coarse run had moments, which died in the relaxation."]}, "run_times": {"relaxation_and_ground_state": ["The learned potential PET-MAD, first guess at the structure, which DFT may not use (16 atoms): 9 s on 4 vCPUs (AMD EPYC).", "r²SCAN single point, 14 runs (16 atoms): from 8 s (150 k-points, light settings) to 19 s (150 k-points, spin-polarised, light settings) on 4 vCPUs (AMD EPYC), summing to 3.6 min.", "r²SCAN single point, 5 runs (16 atoms): from 10 s (150 k-points, spin-polarised, light settings) to 23 s (864 k-points) on 16 vCPUs, summing to 85 s.", "r²SCAN relaxation, 2 runs (16 atoms, 150 k-points, spin-polarised, 4 steps): 20 to 32 s each on 16 vCPUs (Intel Xeon).", "r²SCAN single point with band energies (16 atoms, 245 k-points, bands at 100 k-points): 20 s on 16 vCPUs (Intel Xeon).", "Together these used 57 vCPU-minutes."]}}